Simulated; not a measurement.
{"formula": "LaAu10Bi", "space_group": "Pmmm", "property": "Bader charges", "method": {"name": "r²SCAN, with Bader's analysis of the density", "program": "our DFT code", "known_error": "In our tests on over 100 crystals, our DFT code's and VASP's mean charges of an element differed by 0.01 e in the median, and by about 0.3 e at most, in perchlorates, where our DFT code's match a calculation with all the electrons."}, "notes": ["Sites are numbered by element in the order of the structure's list, and are given only where an element's atoms differ by 0.05 e or more.", "A Bader charge is not an oxidation state: in a salt it's usually smaller, and in an alloy it also counts how the atoms share the space.", "Our own script averages the atoms' charges, and gives any maximum of the density on a bond between two like atoms of a non-metal or metalloid to those atoms.", "Electrons between the atoms, as in an electride, count as an atom's unless the density has a maximum there.", "The values leave out spin–orbit coupling."], "structure": {"cell": {"a": 4.638, "b": 5.613, "c": 9.658}, "sites": [["La", "1a", 0, 0, 0], ["Au", "1d", 0.5, 0, 0.5], ["Au", "1f", 0.5, 0.5, 0], ["Au", "2q", 0, 0, 0.3374], ["Au", "2r", 0, 0.5, 0.1727], ["Au", "4v", 0.5, 0.244, 0.2429], ["Bi", "1g", 0, 0.5, 0.5]], "relaxed_in": "r²SCAN", "starting_structure": "a calculated one from the Alexandria database"}, "values": {"mean_charges_e": {"La": 1.83, "Au": -0.24, "Bi": 0.59}, "charges_of_unlike_sites_e": {"Au1": -0.14, "Au2": -0.26, "Au3": -0.24, "Au4": -0.31, "Au5": -0.23}, "mean_basin_volumes_Å3": {"La": 22.1, "Au": 20.2, "Bi": 27.6}}, "ground_state": {"method": "r²SCAN", "program": "our DFT code", "energy_above_hull_meV_per_atom": 51, "magnetic_order": "none"}, "run_times": {"this_property": ["Our DFT code, r²SCAN single point with Bader charges (12 atoms, 378 k-points): 16 s on 16 vCPUs (Intel Xeon)."]}}